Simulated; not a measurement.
{"formula": "CaI2", "space_group": "P-3m1", "property": "relaxed structure and ground state", "method": {"name": "PBE+D3", "program": "dft", "in_general": "The crystal is relaxed with density functional theory in a plane-wave PAW code, using PBE+D3, with spin. That is PBE, a GGA functional, with the D3(BJ) correction for dispersion forces. DFT starts from a learned potential's guess (PET-MAD or PET-OMat) where that lies near the starting structure, and from the starting structure too where the guess goes far. A few collinear magnetic orders are tried wherever a moment survives, and the relaxation keeps the starting symmetry unless such an order lowers it. All this is at 0 K, for perfectly ordered crystals, without zero-point energy, spin–orbit coupling or a Hubbard U.", "caveats": ["Spin–orbit coupling, which is left out, may narrow this gap. In our tests on 207 iodides, pooled over methods from PBE and r²SCAN to hybrids and G₀W₀, it took 0.2 eV off the gap in the median, and up to 0.5."]}, "structure": {"cell": {"a": 4.434, "c": 6.924}, "sites": [["Ca", "1a", 0, 0, 0], ["I", "2d", "1/3", "2/3", 0.2573]], "relaxed_in": "PBE+D3", "starting_structure": "a calculated one from the Materials Project", "before_relaxation": {"space_group": "P-3m1", "cell": {"a": 4.529, "c": 7.21}, "sites": [["Ca", "1a", 0, 0, 0], ["I", "2d", "1/3", "2/3", 0.2443]]}}, "values": {"volume_Å3_per_atom": 39.29, "density_g_per_cm3": 4.14, "formation_energy_eV_per_atom": -1.653, "band_gap_eV": 3.42, "least_direct_gap_eV": 4.2, "magnetic_order": "none"}, "measured": ["Measured at an unlisted temperature: a = 4.480 Å and c = 6.960 Å (Wyckoff, Crystal Structures, volume 1, 1963; COD 9009097). The relaxed volume is 2.5% smaller. Only the cell is compared, since that entry's coordinates are uncertain."], "notes_on_the_results": {"notes": ["Relaxed CaI₂: space group P-3m1, 3 atoms in the primitive cell, 39.29 Å³ per atom, 4.14 g/cm³", "Neighbours: Ca has 6 I at 3.12 Å [CaI₆ octahedron]. I has 3 Ca at 3.12 Å.", "The strongest bonds, judged by their lengths, form layers, and the shortest contact between those is I–I at 4.22 Å.", "Formation energy: −1.653 eV per atom, from fcc Ca (space group Fm-3m) and solid I₂ (space group Cmce).", "Magnetism: no moments survive from a start with parallel spins.", "Band gap (PBE+D3): 3.42 eV, indirect, from Γ to M. The least direct gap is 4.20 eV, at a point near k = (0, 0.33, 0.17). Spin–orbit coupling, which is left out, may narrow this gap. In our tests on 207 iodides, pooled over methods from PBE and r²SCAN to hybrids and G₀W₀, it took 0.2 eV off the gap in the median, and up to 0.5. Here k is in the reciprocal axes of the conventional cell."]}, "run_times": {"this_calculation": ["PBE+D3 single point (3 atoms, 100 k-points, spin-polarised): 4 s on 4 vCPUs (Intel Xeon).", "PBE+D3 relaxation, 2 runs (3 atoms): 7 s (100 k-points, 8 steps) and 9 s (450 k-points, 5 steps) on 4 vCPUs (AMD EPYC).", "PBE+D3 single point with band energies, 2 runs (3 atoms, 100 k-points): 2 s (bands at 69 k-points) and 2 s (bands at 34 k-points) on 4 vCPUs (AMD EPYC).", "s-dftd3, D3 dispersion energies at several volumes (3 atoms): 2 s on 4 vCPUs (AMD EPYC).", "Together these used 1.7 vCPU-minutes."]}}